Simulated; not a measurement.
{"formula": "MnTi5S10", "space_group": "P-3m1", "property": "magnetic moments under pressure", "method": {"name": "r²SCAN+rVV10, from cells of slightly less and more volume with the shape and atoms relaxed, at 0 K", "program": "dft", "known_error": "In our tests of r²SCAN on three strongly magnetic metals, the net moment's fall with pressure was within 12% of the measured one in two of them, but three times too small in YFe₂, and in 29 crystals whose d ln m/d ln V was 1 or more, another meta-GGA found no magnetic order in half, and typically differed by a factor of two in the rest."}, "notes": ["Its molecules, chains or layers are only weakly bound to one another, so the modulus, and any slope per GPa, is rough.", "The remaining notes are on the crystal's structure and ground state.", "Without a U, r²SCAN+rVV10 can turn an insulating sulfide or selenide with moments into a metal, as r²SCAN did GaV₄S₈ in our tests, though most such metals had no gap in HSE06 either.", "r²SCAN+rVV10 can give a metal moments that are too large, or that the real one lacks, and can choose the wrong order."], "caution": "The crystal's structure or ground state is in some doubt; see the notes after the results.", "values": {"log_moment_slope_with_log_volume": 0.59, "hydrostatic_bulk_modulus_GPa": 37.9}, "structure": {"cell": {"a": 3.44, "c": 28.86}, "sites": [["Mn", "1a", 0, 0, 0], ["Ti", "1b", 0, 0, 0.5], ["Ti", "2c", 0, 0, 0.1065], ["Ti", "2c", 0, 0, 0.3022], ["S", "2d", "1/3", "2/3", 0.0526], ["S", "2d", "1/3", "2/3", 0.2537], ["S", "2d", "1/3", "2/3", 0.4517], ["S", "2d", "1/3", "2/3", 0.6496], ["S", "2d", "1/3", "2/3", 0.8473]], "relaxed_in": "r²SCAN+rVV10", "starting_structure": "a calculated one from the Materials Project"}, "ground_state": {"method": "r²SCAN+rVV10", "program": "dft", "energy_above_hull_meV_per_atom": 59, "magnetic_order": "ferrimagnetic", "kind_of_order_is_decided_in_this_method": false}, "notes_on_the_results": {"notes": ["With 2% less and more volume (steps of 0.02 in ln V), and the shape and atoms relaxed, in the same magnetic order, the pressure changes by +0.84 and −0.67 GPa, which is a bulk modulus of 37.9 GPa. Each 1% of volume changes a by 0.17% and c by 0.66%.", "The integral of the spin density's size, which is 0.36 μB per atom, changes by −1.23% when squeezed and by +1.12% when stretched, so d ln m/d ln V is 0.59. The net moment changes by +0.019 and −0.022 μB per formula unit.", "The remaining notes are on the crystal's structure and ground state.", "The magnetic order is undecided, since the lowest states are too close to rank with confidence."]}, "run_times": {"this_property": ["r²SCAN+rVV10 relaxation in a fixed cell, 7 runs (16 atoms, 392 k-points, spin-polarised): from 28 s (2 steps) to 77 s (4 steps) on 16 vCPUs (Intel Xeon), summing to 5.6 min."]}}